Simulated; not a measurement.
{"property": "adsorption energy", "adsorbate": "HNMe2", "adsorbate_name": "dimethylamine", "adsorbate_formula": "C2H7N", "surface": "bare bixbyite Y₂O₃(111)", "series": ["Adsorption of HNMe2 on bare oxides, changing the oxide", "Adsorption of HNMe2 on bixbyite Y₂O₃(111), changing how the surface is ended"], "definition": "The energy of the slab with one adsorbate, less those of the relaxed clean slab and the free adsorbate, so that a negative one means binding. It has no zero-point, thermal or spin–orbit term.", "method": "Plane-wave PAW DFT, with a dipole correction and Gaussian smearing of 0.01 eV, extrapolated to none. r²SCAN+rVV10 relaxed the slabs at a cutoff of 570 eV with the Γ point. rev-vdW-DF2, RPBE-D3, HSE06-D3 and ωB97M-V are self-consistent single points on those structures, at 510 eV (570 for ωB97M-V). D3 is the dftd3 library's, with zero damping for RPBE and Becke–Johnson damping for HSE06. The free adsorbate is in a box, at Γ, relaxed from a conformer that the learned potential OrbMol chose. The DFT code's cutoffs are the middle of a smooth edge, and its single points have its search for lower electronic states. The slab's runs have no spin, and that with the adsorbate was tested for a magnetic state.", "slab": "The slab was cut from the bulk crystal, with 3 trilayers, of which the lowest is held. Its back is bare and relaxed. Its cell has 72 O and 48 Y, and one adsorbate on one side, which is 0.52 per nm².", "search": "The learned potential PET-MAD with D3 proposed poses from 80 starts and 48 further moves. DFT took a few steps in 10 trials, and went on to relax 4. The search was for the whole molecule, and didn't look for its reactions, whose products may lie much lower. Starts were put in contact, so a barrier may lie between the gas and a structure here.", "known_errors": "Against 25 measured energies of small molecules on bare MgO, TiO₂ and ZnO, r²SCAN+rVV10 passed our check. It missed them by 0.12 eV on average (20% of their mean), always binding too strongly, and changes between like cases by 0.08 eV (23%). The other methods' errors in the energies were 9% in rev-vdW-DF2, 17% in RPBE-D3, 24% in HSE06-D3 and 19% in ωB97M-V. In 76 adsorptions of molecules on silicon and, less often, its oxide and nitride, mostly weak ones, the mean differences from our values corrected to CCSD(T) were 8% (0.05 eV) for r²SCAN+rVV10, 10% for rev-vdW-DF2, 12% for ωB97M-V, 15% for RPBE-D3 and 17% for HSE06-D3. In 70 random cases, two searches that were at least as thorough as this one differed by over 0.05 eV in five (by up to 1.2 eV, or about 50%), and in a sixth only one of them found a minimum with the molecule whole. So a lower structure is missed in a few per cent or more. In 25 cases, 1.3 to 2 times the area moved the energy by 0.02 eV on average (1%), and 0.19 at most. In 27 cases on nine crystalline faces, a slab half as thick again moved it by 0.01 eV on average (1%) and 0.08 at most, but on rutile TiO₂(110) the thickness moved it by up to 0.3 eV (12%).", "adsorption_energy_eV": {"r²SCAN+rVV10": -1.25, "rev-vdW-DF2": -1.13, "RPBE-D3": -1.14, "HSE06-D3": -1.3, "ωB97M-V": -1.29}, "agreement": "The 5 functionals agree on the sign. They span 0.17 eV, or 14% of r²SCAN+rVV10's value.", "log10_of_the_desorption_rate_per_s": {"about": "Only an estimate, which takes the binding energy for the barrier. Its prefactor of 1e16 per second is assumed, and could be off by two or three powers of ten. Each 0.1 eV of error in the energy is about another, and r²SCAN+rVV10 mostly binds too strongly, so the true rate is probably higher, and may lie outside the range. A reaction may come first.", "150 °C": {"r²SCAN+rVV10": 1, "range_over_the_functionals": [1, 3]}, "300 °C": {"r²SCAN+rVV10": 5, "range_over_the_functionals": [5, 6]}}, "in_r²SCAN+rVV10": {"geometry": {"about": "A bond here is a distance within 0.4 Å of the sum of two covalent radii, or 0.3 Å with H.", "binding": "Its N is bonded to 1 Y of the surface.", "bonds_to_the_surface": {"adsorbate N (which had bonds to 2 C and 1 H) to surface Y (which had bonds to 5 O)": {"ang": [2.56], "bond_index_ICOBI": [0.27]}}, "height_of_its_lowest_N_over_the_outermost_O_ang": 1.48, "its_most_changed_bonds_free_and_adsorbed_ang": {"C–N": [[1.452, 1.463], [1.452, 1.461]]}, "angles_free_and_adsorbed_deg": {"at its bonded N": [[109.4, 109.4, 112.1], [107.5, 110.8, 112.7]]}, "largest_move_in_the_slab_but_for_H_ang": {"Y": 0.07}, "shortest_distance_to_its_periodic_images_ang": 11.3}, "parts_of_the_energy_eV": {"straining_the_slab": 0.06, "straining_the_adsorbate": 0.02, "joining_the_two_in_those_shapes": -1.33}, "rVV10's_term_within_the_whole_eV": -0.26, "bader_charges_e": {"net_on_the_adsorbate's_atoms": 0.0, "at_its_closest_bonds_before_and_after": {"adsorbate N (which had bonds to 2 C and 1 H)": [-1.03, -1.11], "surface Y (which had bonds to 5 O)": [2.18, 2.2]}}, "dipole_of_the_free_adsorbate_debye": 0.97, "shift_of_the_vacuum_level_on_adsorption_eV": -0.32, "other_relaxed_structures": [{"binding": "Its N is bonded to 1 Y of the surface.", "closest_bonds": ["adsorbate N (which had bonds to 2 C and 1 H) to surface Y (which had bonds to 5 O), 2.56 Å"], "energy_from_the_same_zero_eV": -1.2}], "structure": {"about": "In Å, from the slab's nearest atom, with z along the outward normal.", "cell_ang": [[14.966, 0.0, 0.0], [-7.483, 12.961, 0.0], [0.0, 0.0, 29.0]], "adsorbate": ["C 0.91 3.01 1.65", "N 1.76 1.84 1.47", "C 3.00 1.91 2.25", "H -0.07 2.82 1.19", "H 0.74 3.25 2.71", "H 1.38 3.88 1.19", "H 1.22 1.01 1.73", "H 3.56 0.98 2.12", "H 2.81 2.08 3.32", "H 3.61 2.74 1.88"], "nearest_atoms_of_the_slab": ["O 0.00 0.00 0.00", "Y 1.88 0.83 -0.88", "O -2.02 3.10 -0.45", "O 3.84 -0.13 -0.33", "Y -0.30 4.22 -1.27", "O 1.67 5.24 -1.39", "O 0.35 2.18 -1.83", "O 5.77 3.46 -0.45", "Y -1.62 1.02 -1.07", "Y 3.87 4.45 -1.06", "Y 5.41 1.28 -0.84", "O 3.42 2.31 -1.68"]}}, "orbital_levels_from_the_vacuum_eV": {"about": "A thin slab's edges differ from a thick crystal's, and may be those of either face. An empty level within 1.2 eV of the vacuum is left out.", "r²SCAN+rVV10": {"clean_slab_over_the_whole_zone": {"highest_filled": -5.7, "lowest_empty": -2.19}, "free_adsorbate": {"highest_filled": -5.28}, "with_the_adsorbate_on_the_mesh": {"highest_filled": -5.38, "lowest_empty": -1.86, "shares_of_those_on_the_adsorbate": [0.0, 0.04]}}, "HSE06": {"clean_slab_over_the_whole_zone": {"highest_filled": -6.37, "lowest_empty": -1.99}, "free_adsorbate": {"highest_filled": -6.07}, "with_the_adsorbate_on_the_mesh": {"highest_filled": -6.05, "lowest_empty": -1.66, "shares_of_those_on_the_adsorbate": [0.0, 0.05]}}}, "runs_below": "They are those on the slab with its adsorbate, and any that ran out of memory. The references' had like inputs, and are left out with their warnings. The first steps were stopped after six on purpose, which the DFT code can call a failure.", "run_times": ["search for poses with the learned potential PET-MAD-S 1.6.0 and D3 (130 atoms): 2,182 s on 16 vCPUs (AMD EPYC).", "r²SCAN+rVV10 first steps from several poses in the DFT code, 3 runs (130 atoms): 445 to 902 s each on 8 vCPUs (AMD EPYC).", "r²SCAN+rVV10 relaxation, 4 runs (130 atoms): 141 to 429 s each on 8 vCPUs (AMD EPYC).", "r²SCAN+rVV10 single point, 2 runs (130 atoms): 178 to 324 s each on 16 vCPUs (AMD EPYC).", "rev-vdW-DF2 and RPBE single points (130 atoms): 77 s on 8 vCPUs (AMD EPYC).", "HSE06 single point (130 atoms): 21 s on one H200.", "ωB97M-V single point (130 atoms): 51 s on one H200."]}